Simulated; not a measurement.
{"formula": "KI", "space_group": "Fm-3m", "property": "the gap, split-off energies, and Rashba and valley splittings of an insulator", "method": {"name": "a study of the band edges with spin–orbit coupling, starting from the crystal as relaxed in r²SCAN+rVV10", "program": "dft", "settings": {"functional": "r2SCAN"}, "run_in": "r²SCAN with spin–orbit coupling", "as_run": ["The DFT code calculated the crystal again in r²SCAN with spin–orbit coupling, self-consistently and with no atom moved."], "in_general": "The DFT code finds the band edges self-consistently with spin–orbit coupling, on the ground state's structure. A Rashba or other linear coefficient is half the slope at which the spins' branches part, from where time reversal joins them. In r²SCAN, split-off energies lie typically 5% under the measurements in Carrier and Wei (arXiv:cond-mat/0403409). One giant Rashba splitting matches Sakano's photoemission (arXiv:1205.3005). The gaps are too narrow. The DFT code gives the levels and spins. Our own scripts take their differences and slopes, and take the crystal field out of a split-off energy by Hopfield's model."}, "notes": ["The DFT code calculated the crystal again in r²SCAN with spin–orbit coupling, self-consistently and with no atom moved.", "The crystal has an inversion, which with time reversal keeps every level twofold, so no band's spins are split."], "structure": {"cell": {"a": 7.006}, "sites": [["K", "4a", 0, 0, 0], ["I", "4b", 0.5, 0.5, 0.5]], "relaxed_in": "r²SCAN+rVV10", "starting_structure": "a measured one from the Crystallography Open Database"}, "values": {"band_gap_with_spin–orbit_coupling_in_r²SCAN_in_eV": 4.36, "split-off_energy_of_the_valence_edge_in_r²SCAN_in_eV": 1.012, "spin_splitting_at_the_valence_edge_in_r²SCAN_in_meV": 0, "linear_coefficient_of_the_valence_edge's_spin_splitting_in_r²SCAN_in_eV_Å": 0, "share_of_Rashba's_pattern_in_the_valence_edge's_spins_in_r²SCAN_in_%": 0, "share_of_the_valence_edge's_spins_on_one_axis_in_r²SCAN_in_%": null, "overall_share_of_the_valence_edge's_spins_on_one_axis_in_r²SCAN_in_%": null, "split-off_energy_of_the_conduction_edge_in_r²SCAN_in_eV": null, "spin_splitting_at_the_conduction_edge_in_r²SCAN_in_meV": 0, "linear_coefficient_of_the_conduction_edge's_spin_splitting_in_r²SCAN_in_eV_Å": 0, "share_of_Rashba's_pattern_in_the_conduction_edge's_spins_in_r²SCAN_in_%": 0, "share_of_the_conduction_edge's_spins_on_one_axis_in_r²SCAN_in_%": null, "overall_share_of_the_conduction_edge's_spins_on_one_axis_in_r²SCAN_in_%": null, "valley_splitting_of_the_valence_edge_in_r²SCAN_in_meV": 0}, "notes_on_the_results": {"notes": ["Band gap with the coupling: 4.36 eV, direct, at Γ, against 4.68 eV without it.", "Without the coupling, the valence edge at Γ is a threefold level. With it, the edge there is fourfold, counting spins, and a twofold level lies 1.01 eV lower, which is the split-off energy.", "Without the coupling, the conduction edge isn't a threefold level that lies clear of the other bands, so it gets no split-off energy."]}, "run_times": {"this_calculation": ["r²SCAN single point, 2 runs (2 atoms): 1 s (5×5×5 k-mesh) and 1 s (432 k-points) on 4 vCPUs (Intel Xeon).", "r²SCAN single point with band energies, 2 runs (2 atoms, 5×5×5 k-mesh): 2 s (bands at 2 k-points) and 7 s (bands at 47 k-points) on 4 vCPUs (Intel Xeon).", "r²SCAN+SOC single point with band energies (2 atoms, 5×5×5 k-mesh, with a search for the band edges over many further k-points): 6 s on 4 vCPUs (Intel Xeon).", "Together these used 68 vCPU-seconds."]}}